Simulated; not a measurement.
{"formula": "K2AgAsI6", "space_group": "R3", "property": "orbital make-up of the electronic states", "method": {"name": "r²SCAN+rVV10, with Löwdin's projections of the states", "program": "our DFT code", "known_error": "In our tests on 61 crystals, our DFT code and VASP agreed within 0.05 eV on a centre and 1 point on a share nine times in ten, but another choice of orbitals often changes a share by 10 to 60% of itself, and typically moves a centre by 0.1 eV, or by 0.3 for an early metal's d and 0.7 for a metal's p."}, "notes": ["Our DFT code projects the states on free atoms' orbitals, made orthogonal by Löwdin's method, and our own script averages over energy, so counts and shares are approximate.", "A shell's centre is the mean energy of the middle 80% of its filled states, over all its element's atoms, and its marks are the means around their 10% and 90% points. Its count includes its share of the bonds, so a formally empty shell has one too.", "Energies are from the valence-band top, and states are counted down to −12 eV, or −17 for K 3p, As 4s, As 4p and I 5p. A shell may have gaps between its marks, so its centre is a mean and needn't be a level. Weight in a distant band can pull a mark far out, and the centre too.", "The shares of the highest filled and the lowest empty state are means over any states that are degenerate with them. Those within 0.3 eV can differ, since a flatter band nearby can outweigh that state.", "The rest of the states lies in shells that aren't named, such as most elements' outer s, or in no orbital, as between the atoms. Most metals' empty p shells aren't projected on, so their neighbours' counts and shares take in part of that weight.", "These states are calculated without spin–orbit coupling, which would split I 5p.", "The remaining notes are on the crystal's structure and ground state.", "r²SCAN+rVV10 puts Cu's and Ag's filled d levels too high, so such a compound's gap is typically 1 to 2 eV too narrow, and can close.", "With spin–orbit coupling a gap in r²SCAN+rVV10 is usually too narrow, so it needn't be nearer the real one than the gap without."], "caution": "The crystal's structure or ground state is in some doubt; see the notes after the results.", "structure": {"cell": {"a": 8.318, "c": 19.296}, "sites": [["K", "3a", 0, 0, 0], ["K", "3a", 0, 0, 0.4801], ["Ag", "3a", 0, 0, 0.2035], ["As", "3a", 0, 0, 0.7532], ["I", "9b", 0.0291, 0.61, 0.5197], ["I", "9b", 0.0963, 0.3538, 0.3448]], "relaxed_in": "r²SCAN+rVV10", "starting_structure": "a calculated one from the Alexandria database"}, "values": {"filled_shells": {"K 3p": {"electrons_per_atom": 6.0, "centre_eV": -13.02, "lower_mark_eV": -13.1, "upper_mark_eV": -12.9}, "Ag 4d": {"electrons_per_atom": 9.9, "centre_eV": -2.76, "lower_mark_eV": -3.6, "upper_mark_eV": -1.1}, "As 4s": {"electrons_per_atom": 2.0, "centre_eV": -9.97, "lower_mark_eV": -13.1, "upper_mark_eV": -2.4}, "As 4p": {"electrons_per_atom": 2.7, "centre_eV": null, "lower_mark_eV": null, "upper_mark_eV": -1.9}, "I 5p": {"electrons_per_atom": 5.4, "centre_eV": -1.4, "lower_mark_eV": -3.5, "upper_mark_eV": -0.3}}, "shares_within_0.3_eV_of_the_valence_band_top_percent": {"I 5p": 84, "Ag 4d": 10, "As 4s": 4, "As 4p": 1, "the rest": 1}, "shares_within_0.3_eV_of_the_conduction_band_bottom_percent": {"As 4p": 46, "I 5p": 32, "the rest": 22}, "shares_of_the_highest_filled_state_percent": {"I 5p": 80, "Ag 4d": 9, "As 4s": 9, "the rest": 1}, "shares_of_the_lowest_empty_state_percent": {"As 4p": 44, "I 5p": 29, "the rest": 27}}, "ground_state": {"method": "r²SCAN+rVV10", "program": "our DFT code", "energy_above_hull_meV_per_atom": 39, "magnetic_order": "none"}, "notes_on_the_results": {"notes": ["Part of As 4p lies far down, among the s bands, which pull its lower mark down to −9.3 eV, and can pull its centre too, which comes out at −3.81 eV, so neither is given as a value.", "The highest energy at which K 3p holds most of the states is −12.84 eV, with no empty range between that and the next filled states.", "The remaining notes are on the crystal's structure and ground state.", "The crystal's relaxation moved far from the starting structure."]}, "run_times": {"this_property": ["Our DFT code, r²SCAN+rVV10 single point with density of states (10 atoms, 4×4×4 k-mesh, 9×9×9 k-mesh for the density of states): 80 s on 16 vCPUs (Intel Xeon)."]}}